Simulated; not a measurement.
{"formula": "RbLi2Ga2(BO3)3", "space_group": "P2/c", "property": "infrared spectrum", "method": {"name": "r²SCAN, from the harmonic vibrations at Γ and the Born charges", "program": "dft", "known_error": "In our tests of r²SCAN on 200 measured infrared and Raman lines of 41 crystals, half of the frequencies were within 1.6% and nine in ten within 7%, soft ones worst, but no intensity was compared with a measurement."}, "notes": ["By symmetry, the optical modes are 24Ag + 27Bg, seen in Raman spectra alone; and 23Au + 25Bu, seen in infrared spectra alone.", "Only a few kinds of bond are examined in naming a mode's motion, so it may also stretch others.", "The lines are at their harmonic, transverse frequencies. Stability away from Γ wasn't calculated. Intensities are areas, averaged over directions and for a mole of the formula as it's written. A relative one has the largest as 100, and is null where symmetry forbids the line. Brackets give the direction of the field that is absorbed. Only the main shares of the kinetic energy are given.", "The remaining notes are on the crystal's structure and ground state.", "The gap in r²SCAN is typically 20 to 30% too narrow, by our tests."], "caution": "Some of these results are doubtful; see the notes after them.", "structure": {"cell": {"a": 6.277, "b": 4.957, "c": 12.746, "beta": 91.27}, "sites": [["Rb", "2e", 0, 0.2066, 0.25], ["Li", "4g", 0.4962, 0.1713, 0.3656], ["Ga", "4g", 0.2348, 0.3166, 0.5643], ["B", "2f", 0.5, 0.6658, 0.25], ["B", "4g", 0.195, 0.184, 0.9587], ["O", "2f", 0.5, 0.3971, 0.25], ["O", "4g", 0.0447, 0.3007, 0.8938], ["O", "4g", 0.242, 0.0883, 0.4495], ["O", "4g", 0.3022, 0.331, 0.0349], ["O", "4g", 0.4007, 0.179, 0.6712]], "relaxed_in": "r²SCAN", "starting_structure": "a measured one from the Crystallography Open Database"}, "values": {"infrared_active_lines": 48, "strongest_line_cm-1": 1235, "its_intensity_km_per_mol": 2830, "total_intensity_km_per_mol": 11250, "highest_polar_longitudinal_frequency_cm-1": 1448, "lines": [{"frequency_cm-1": 53, "symmetry": "Bg", "relative_intensity": null, "raman_active": true, "kinetic_energy": "Rb 86%"}, {"frequency_cm-1": 57, "symmetry": "Au (∥ b)", "relative_intensity": 0, "raman_active": false, "kinetic_energy": "Ga 46%, O 43%"}, {"frequency_cm-1": 63, "symmetry": "Bu (⊥ b)", "relative_intensity": 1, "raman_active": false, "kinetic_energy": "Rb 73%, O 16%"}, {"frequency_cm-1": 64, "symmetry": "Ag", "relative_intensity": null, "raman_active": true, "kinetic_energy": "Rb 99%"}, {"frequency_cm-1": 72, "symmetry": "Bu (⊥ b)", "relative_intensity": 0, "raman_active": false, "kinetic_energy": "Ga 43%, O 41%"}, {"frequency_cm-1": 72, "symmetry": "Au (∥ b)", "relative_intensity": 0, "raman_active": false, "kinetic_energy": "Rb 78%"}, {"frequency_cm-1": 88, "symmetry": "Bg", "relative_intensity": null, "raman_active": true, "kinetic_energy": "Rb 46%, O 27%, Ga 23%"}, {"frequency_cm-1": 93, "symmetry": "Ag", "relative_intensity": null, "raman_active": true, "kinetic_energy": "O 59%, Ga 28%"}, {"frequency_cm-1": 95, "symmetry": "Bu (⊥ b)", "relative_intensity": 1, "raman_active": false, "kinetic_energy": "Rb 66%, O 20%"}, {"frequency_cm-1": 97, "symmetry": "Bg", "relative_intensity": null, "raman_active": true, "kinetic_energy": "Rb 54%, Ga 25%, O 21%"}, {"frequency_cm-1": 103, "symmetry": "Ag", "relative_intensity": null, "raman_active": true, "kinetic_energy": "Ga 59%, O 37%"}, {"frequency_cm-1": 114, "symmetry": "Bg", "relative_intensity": null, "raman_active": true, "kinetic_energy": "O 71%", "motion": "shifts BO₃ groups"}, {"frequency_cm-1": 117, "symmetry": "Bg", "relative_intensity": null, "raman_active": true, "kinetic_energy": "O 50%, Ga 31%"}, {"frequency_cm-1": 126, "symmetry": "Bu (⊥ b)", "relative_intensity": 0, "raman_active": false, "kinetic_energy": "O 73%"}, {"frequency_cm-1": 136, "symmetry": "Bg", "relative_intensity": null, "raman_active": true, "kinetic_energy": "O 73%, Ga 16%"}, {"frequency_cm-1": 137, "symmetry": "Au (∥ b)", "relative_intensity": 0, "raman_active": false, "kinetic_energy": "O 50%, Ga 38%"}, {"frequency_cm-1": 149, "symmetry": "Bg", "relative_intensity": null, "raman_active": true, "kinetic_energy": "O 58%, Ga 29%"}, {"frequency_cm-1": 150, "symmetry": "Ag", "relative_intensity": null, "raman_active": true, "kinetic_energy": "O 76%"}, {"frequency_cm-1": 156, "symmetry": "Bu (⊥ b)", "relative_intensity": 0, "raman_active": false, "kinetic_energy": "O 87%", "motion": "turns BO₃ groups"}, {"frequency_cm-1": 165, "symmetry": "Au (∥ b)", "relative_intensity": 0, "raman_active": false, "kinetic_energy": "O 82%", "motion": "turns BO₃ groups"}, {"frequency_cm-1": 171, "symmetry": "Ag", "relative_intensity": null, "raman_active": true, "kinetic_energy": "O 85%", "motion": "turns BO₃ groups"}, {"frequency_cm-1": 178, "symmetry": "Bg", "relative_intensity": null, "raman_active": true, "kinetic_energy": "O 55%, Ga 38%"}, {"frequency_cm-1": 185, "symmetry": "Au (∥ b)", "relative_intensity": 0, "raman_active": false, "kinetic_energy": "O 81%", "motion": "shifts BO₃ groups"}, {"frequency_cm-1": 187, "symmetry": "Bu (⊥ b)", "relative_intensity": 6, "raman_active": false, "kinetic_energy": "O 69%, Ga 24%"}, {"frequency_cm-1": 191, "symmetry": "Ag", "relative_intensity": null, "raman_active": true, "kinetic_energy": "Ga 46%, O 39%"}, {"frequency_cm-1": 195, "symmetry": "Bg", "relative_intensity": null, "raman_active": true, "kinetic_energy": "O 67%, Ga 24%"}, {"frequency_cm-1": 213, "symmetry": "Bu (⊥ b)", "relative_intensity": 2, "raman_active": false, "kinetic_energy": "O 68%, Ga 20%"}, {"frequency_cm-1": 219, "symmetry": "Ag", "relative_intensity": null, "raman_active": true, "kinetic_energy": "O 71%, Ga 19%"}, {"frequency_cm-1": 235, "symmetry": "Au (∥ b)", "relative_intensity": 4, "raman_active": false, "kinetic_energy": "O 82%, Ga 16%", "motion": "turns BO₃ groups"}, {"frequency_cm-1": 241, "symmetry": "Ag", "relative_intensity": null, "raman_active": true, "kinetic_energy": "O 50%, Ga 41%"}, {"frequency_cm-1": 246, "symmetry": "Au (∥ b)", "relative_intensity": 0, "raman_active": false, "kinetic_energy": "O 65%, Ga 19%"}, {"frequency_cm-1": 257, "symmetry": "Bg", "relative_intensity": null, "raman_active": true, "kinetic_energy": "O 77%"}, {"frequency_cm-1": 259, "symmetry": "Bu (⊥ b)", "relative_intensity": 2, "raman_active": false, "kinetic_energy": "O 73%, Ga 16%"}, {"frequency_cm-1": 264, "symmetry": "Bu (⊥ b)", "relative_intensity": 4, "raman_active": false, "kinetic_energy": "O 78%"}, {"frequency_cm-1": 267, "symmetry": "Bg", "relative_intensity": null, "raman_active": true, "kinetic_energy": "O 76%", "motion": "shifts BO₃ groups"}, {"frequency_cm-1": 279, "symmetry": "Ag", "relative_intensity": null, "raman_active": true, "kinetic_energy": "O 71%"}, {"frequency_cm-1": 286, "symmetry": "Au (∥ b)", "relative_intensity": 0, "raman_active": false, "kinetic_energy": "O 54%, Ga 36%"}, {"frequency_cm-1": 372, "symmetry": "Bu (⊥ b)", "relative_intensity": 4, "raman_active": false, "kinetic_energy": "O 61%, Ga 23%"}, {"frequency_cm-1": 374, "symmetry": "Au (∥ b)", "relative_intensity": 9, "raman_active": false, "kinetic_energy": "O 58%, Ga 26%"}, {"frequency_cm-1": 381, "symmetry": "Bg", "relative_intensity": null, "raman_active": true, "kinetic_energy": "O 57%, Li 19%, Ga 17%"}, {"frequency_cm-1": 383, "symmetry": "Ag", "relative_intensity": null, "raman_active": true, "kinetic_energy": "O 50%, Li 26%, Ga 18%"}, {"frequency_cm-1": 413, "symmetry": "Au (∥ b)", "relative_intensity": 0, "raman_active": false, "kinetic_energy": "O 46%, Li 24%, Ga 18%"}, {"frequency_cm-1": 413, "symmetry": "Bu (⊥ b)", "relative_intensity": 2, "raman_active": false, "kinetic_energy": "O 56%, Ga 18%"}, {"frequency_cm-1": 414, "symmetry": "Bg", "relative_intensity": null, "raman_active": true, "kinetic_energy": "O 45%, Li 43%"}, {"frequency_cm-1": 415, "symmetry": "Ag", "relative_intensity": null, "raman_active": true, "kinetic_energy": "Li 42%, O 39%"}, {"frequency_cm-1": 436, "symmetry": "Bu (⊥ b)", "relative_intensity": 7, "raman_active": false, "kinetic_energy": "Li 76%"}, {"frequency_cm-1": 440, "symmetry": "Bg", "relative_intensity": null, "raman_active": true, "kinetic_energy": "O 44%, Li 42%"}, {"frequency_cm-1": 443, "symmetry": "Ag", "relative_intensity": null, "raman_active": true, "kinetic_energy": "O 59%, Li 19%, B 15%"}, {"frequency_cm-1": 444, "symmetry": "Au (∥ b)", "relative_intensity": 2, "raman_active": false, "kinetic_energy": "Li 68%, O 25%"}, {"frequency_cm-1": 453, "symmetry": "Bu (⊥ b)", "relative_intensity": 10, "raman_active": false, "kinetic_energy": "Li 73%, O 23%"}, {"frequency_cm-1": 457, "symmetry": "Bg", "relative_intensity": null, "raman_active": true, "kinetic_energy": "Li 64%, O 25%"}, {"frequency_cm-1": 478, "symmetry": "Ag", "relative_intensity": null, "raman_active": true, "kinetic_energy": "Li 75%, O 22%"}, {"frequency_cm-1": 479, "symmetry": "Au (∥ b)", "relative_intensity": 0, "raman_active": false, "kinetic_energy": "Li 58%, O 26%"}, {"frequency_cm-1": 506, "symmetry": "Bu (⊥ b)", "relative_intensity": 8, "raman_active": false, "kinetic_energy": "Li 51%, O 39%"}, {"frequency_cm-1": 507, "symmetry": "Bg", "relative_intensity": null, "raman_active": true, "kinetic_energy": "O 59%, Li 28%"}, {"frequency_cm-1": 524, "symmetry": "Ag", "relative_intensity": null, "raman_active": true, "kinetic_energy": "O 59%, Li 23%", "motion": "stretches Ga–O"}, {"frequency_cm-1": 532, "symmetry": "Bu (⊥ b)", "relative_intensity": 8, "raman_active": false, "kinetic_energy": "O 64%, Li 19%"}, {"frequency_cm-1": 540, "symmetry": "Au (∥ b)", "relative_intensity": 15, "raman_active": false, "kinetic_energy": "O 51%, Li 36%"}, {"frequency_cm-1": 542, "symmetry": "Bg", "relative_intensity": null, "raman_active": true, "kinetic_energy": "O 47%, Li 36%"}, {"frequency_cm-1": 567, "symmetry": "Ag", "relative_intensity": null, "raman_active": true, "kinetic_energy": "Li 78%, O 19%"}, {"frequency_cm-1": 567, "symmetry": "Au (∥ b)", "relative_intensity": 5, "raman_active": false, "kinetic_energy": "Li 71%, O 24%"}, {"frequency_cm-1": 581, "symmetry": "Bu (⊥ b)", "relative_intensity": 11, "raman_active": false, "kinetic_energy": "O 71%, Ga 16%", "motion": "stretches Ga–O"}, {"frequency_cm-1": 592, "symmetry": "Bg", "relative_intensity": null, "raman_active": true, "kinetic_energy": "O 64%, Ga 19%", "motion": "stretches Ga–O"}, {"frequency_cm-1": 636, "symmetry": "Bu (⊥ b)", "relative_intensity": 1, "raman_active": false, "kinetic_energy": "O 74%", "motion": "bends BO₃ groups"}, {"frequency_cm-1": 638, "symmetry": "Au (∥ b)", "relative_intensity": 0, "raman_active": false, "kinetic_energy": "O 77%, B 16%", "motion": "bends BO₃ groups"}, {"frequency_cm-1": 643, "symmetry": "Bg", "relative_intensity": null, "raman_active": true, "kinetic_energy": "O 76%", "motion": "bends BO₃ groups"}, {"frequency_cm-1": 644, "symmetry": "Ag", "relative_intensity": null, "raman_active": true, "kinetic_energy": "O 77%", "motion": "bends BO₃ groups"}, {"frequency_cm-1": 651, "symmetry": "Bu (⊥ b)", "relative_intensity": 2, "raman_active": false, "kinetic_energy": "O 78%, Li 15%", "motion": "bends BO₃ groups"}, {"frequency_cm-1": 655, "symmetry": "Bg", "relative_intensity": null, "raman_active": true, "kinetic_energy": "O 73%, Li 22%", "motion": "bends BO₃ groups"}, {"frequency_cm-1": 693, "symmetry": "Bu (⊥ b)", "relative_intensity": 6, "raman_active": false, "kinetic_energy": "O 67%, B 30%", "motion": "bends BO₃ groups"}, {"frequency_cm-1": 694, "symmetry": "Au (∥ b)", "relative_intensity": 2, "raman_active": false, "kinetic_energy": "O 76%, B 22%", "motion": "bends BO₃ groups"}, {"frequency_cm-1": 703, "symmetry": "Bg", "relative_intensity": null, "raman_active": true, "kinetic_energy": "O 83%", "motion": "bends BO₃ groups"}, {"frequency_cm-1": 704, "symmetry": "Ag", "relative_intensity": null, "raman_active": true, "kinetic_energy": "O 85%", "motion": "bends BO₃ groups"}, {"frequency_cm-1": 706, "symmetry": "Bu (⊥ b)", "relative_intensity": 9, "raman_active": false, "kinetic_energy": "B 65%, O 34%", "motion": "bends BO₃ groups"}, {"frequency_cm-1": 714, "symmetry": "Bg", "relative_intensity": null, "raman_active": true, "kinetic_energy": "B 74%, O 25%", "motion": "bends BO₃ groups"}, {"frequency_cm-1": 732, "symmetry": "Au (∥ b)", "relative_intensity": 3, "raman_active": false, "kinetic_energy": "O 81%", "motion": "bends BO₃ groups"}, {"frequency_cm-1": 735, "symmetry": "Ag", "relative_intensity": null, "raman_active": true, "kinetic_energy": "O 86%", "motion": "bends BO₃ groups"}, {"frequency_cm-1": 753, "symmetry": "Bu (⊥ b)", "relative_intensity": 5, "raman_active": false, "kinetic_energy": "B 55%, O 43%", "motion": "bends BO₃ groups"}, {"frequency_cm-1": 759, "symmetry": "Ag", "relative_intensity": null, "raman_active": true, "kinetic_energy": "B 61%, O 38%", "motion": "bends BO₃ groups"}, {"frequency_cm-1": 763, "symmetry": "Bg", "relative_intensity": null, "raman_active": true, "kinetic_energy": "B 62%, O 37%", "motion": "bends BO₃ groups"}, {"frequency_cm-1": 763, "symmetry": "Au (∥ b)", "relative_intensity": 2, "raman_active": false, "kinetic_energy": "O 55%, B 41%", "motion": "bends BO₃ groups"}, {"frequency_cm-1": 961, "symmetry": "Au (∥ b)", "relative_intensity": 0, "raman_active": false, "kinetic_energy": "O 98%", "motion": "stretches B–O symmetrically"}, {"frequency_cm-1": 964, "symmetry": "Bu (⊥ b)", "relative_intensity": 3, "raman_active": false, "kinetic_energy": "O 98%", "motion": "stretches B–O symmetrically"}, {"frequency_cm-1": 966, "symmetry": "Bg", "relative_intensity": null, "raman_active": true, "kinetic_energy": "O 99%", "motion": "stretches B–O symmetrically"}, {"frequency_cm-1": 966, "symmetry": "Ag", "relative_intensity": null, "raman_active": true, "kinetic_energy": "O 99%", "motion": "stretches B–O symmetrically"}, {"frequency_cm-1": 974, "symmetry": "Ag", "relative_intensity": null, "raman_active": true, "kinetic_energy": "O 97%", "motion": "stretches B–O symmetrically"}, {"frequency_cm-1": 979, "symmetry": "Au (∥ b)", "relative_intensity": 0, "raman_active": false, "kinetic_energy": "O 96%", "motion": "stretches B–O symmetrically"}, {"frequency_cm-1": 1173, "symmetry": "Bu (⊥ b)", "relative_intensity": 87, "raman_active": false, "kinetic_energy": "B 74%, O 26%", "motion": "stretches B–O antisymmetrically"}, {"frequency_cm-1": 1224, "symmetry": "Bg", "relative_intensity": null, "raman_active": true, "kinetic_energy": "B 71%, O 29%", "motion": "stretches B–O antisymmetrically"}, {"frequency_cm-1": 1226, "symmetry": "Ag", "relative_intensity": null, "raman_active": true, "kinetic_energy": "B 73%, O 27%", "motion": "stretches B–O antisymmetrically"}, {"frequency_cm-1": 1226, "symmetry": "Bg", "relative_intensity": null, "raman_active": true, "kinetic_energy": "B 73%, O 27%", "motion": "stretches B–O antisymmetrically"}, {"frequency_cm-1": 1231, "symmetry": "Bu (⊥ b)", "relative_intensity": 4, "raman_active": false, "kinetic_energy": "B 74%, O 26%", "motion": "stretches B–O antisymmetrically"}, {"frequency_cm-1": 1235, "symmetry": "Au (∥ b)", "relative_intensity": 100, "raman_active": false, "kinetic_energy": "B 73%, O 26%", "motion": "stretches B–O antisymmetrically"}, {"frequency_cm-1": 1287, "symmetry": "Ag", "relative_intensity": null, "raman_active": true, "kinetic_energy": "B 73%, O 27%", "motion": "stretches B–O antisymmetrically"}, {"frequency_cm-1": 1287, "symmetry": "Bg", "relative_intensity": null, "raman_active": true, "kinetic_energy": "B 73%, O 27%", "motion": "stretches B–O antisymmetrically"}, {"frequency_cm-1": 1332, "symmetry": "Bu (⊥ b)", "relative_intensity": 44, "raman_active": false, "kinetic_energy": "B 71%, O 29%", "motion": "stretches B–O antisymmetrically"}, {"frequency_cm-1": 1360, "symmetry": "Au (∥ b)", "relative_intensity": 2, "raman_active": false, "kinetic_energy": "B 70%, O 29%", "motion": "stretches B–O antisymmetrically"}, {"frequency_cm-1": 1401, "symmetry": "Ag", "relative_intensity": null, "raman_active": true, "kinetic_energy": "B 71%, O 29%", "motion": "stretches B–O antisymmetrically"}, {"frequency_cm-1": 1404, "symmetry": "Au (∥ b)", "relative_intensity": 22, "raman_active": false, "kinetic_energy": "B 71%, O 29%", "motion": "stretches B–O antisymmetrically"}]}, "ground_state": {"method": "r²SCAN", "program": "dft", "energy_above_hull_meV_per_atom": 4, "magnetic_order": "none"}, "notes_on_the_results": {"notes": ["The second strongest line, at 1173 cm⁻¹, is 87% as strong as the strongest, so a small error could make them change places.", "The Born charges, as means over directions and each element's atoms, are 1.26 for Rb, 1.04 for Li, 2.74 for Ga, 2.08 for B and −1.67 for O. A line's dipole needn't follow from the mean Born charges, since their principal values run from 0.63 to 3.11 for B and from −2.76 to −0.94 for O."]}, "run_times": {"this_property": ["r²SCAN DFPT Γ-point phonons, permittivity and Born charges with their ground state (34 atoms, 24 k-points, further k-points of its own for the field's response): 99 s on 16 vCPUs (Intel Xeon)."]}}